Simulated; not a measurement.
{"formula": "KRhHF6", "space_group": "P1", "property": "magnetic ground state among collinear orders", "method": {"name": "r²SCAN", "program": "dft", "known_error": "On insulators without a U in our tests, it told rightly whether a magnet has a net moment or is an antiferromagnet in 124 of 135, missed measured ordered moments by 0.4 μB on average, and gave an order to 9 of 22 that really have none. Its competing phases and elements may have used any of our builds. Put on one zero, their energies agreed within 0.13 meV per atom in nine of ten, but about one magnetic run in fifty ended in another state."}, "notes": ["The moments are spins alone, and a site's is that within a sphere whose radius is about 0.4 of its atom's shortest bond. That holds only a third to three quarters of a 4d or 5d ion's spin.", "A label such as F3 counts that element's sites, in the structure's order."], "caution": "Some of these results are doubtful; see the notes after them.", "structure": {"cell": {"a": 4.731, "b": 5.086, "c": 5.281, "alpha": 78.22, "beta": 81.67, "gamma": 96.01}, "sites": [["K", "1a", 0, 0, 0], ["Rh", "1a", 0.5043, 0.542, 0.5454], ["H", "1a", 0.014, 0.3671, 0.3908], ["F", "1a", 0.197, 0.6168, 0.7793], ["F", "1a", 0.2165, 0.2659, 0.4701], ["F", "1a", 0.4219, 0.7782, 0.248], ["F", "1a", 0.5737, 0.2777, 0.8267], ["F", "1a", 0.756, 0.8236, 0.5984], ["F", "1a", 0.8404, 0.446, 0.3019]], "relaxed_in": "r²SCAN", "starting_structure": "a calculated one from the Alexandria database"}, "values": {"magnetic_order": "ferromagnetic", "kind_of_order_is_decided_in_this_method": false, "net_moment_μB_per_formula_unit": 1.0, "magnetisation_T": 0.096, "site_moments_μB": {"Rh": 0.55, "F3": 0.08, "F4": 0.1, "F5": 0.08}, "list_of_orders": [{"order": "parallel spins", "energy_meV_per_magnetic_atom": 0}, {"order": "spins opposed in none of the Rh–Rh pairs at 4.73 Å, none at 5.09 Å and all at 5.28 Å", "energy_meV_per_magnetic_atom": 0.2}, {"order": "spins opposed in none of the Rh–Rh pairs at 4.73 Å, all at 5.09 Å and none at 5.28 Å", "energy_meV_per_magnetic_atom": 0.3}, {"order": "spins opposed in none of the Rh–Rh pairs at 4.73 Å, all at 5.09 Å and all at 5.28 Å", "energy_meV_per_magnetic_atom": 0.3}, {"order": "spins opposed in all of the Rh–Rh pairs at 4.73 Å, none at 5.09 Å and none at 5.28 Å", "energy_meV_per_magnetic_atom": 0.6}]}, "ground_state": {"method": "r²SCAN", "program": "dft", "energy_above_hull_meV_per_atom": 29}, "notes_on_the_results": {"notes": ["By their coarse meshes of k-points, the list's energies can be several meV off.", "The lowest orders that were compared lie within 1 meV per magnetic atom of each other, so in this method the crystal would order only below about 10 K, if at all, unless other pairs of spins couple more strongly.", "The crystal's relaxation moved far from the starting structure.", "The magnetic order is undecided, since the lowest states are too close to rank with confidence. One of them has opposed spins and no net moment, and the values are for another.", "This is the lowest state found from 13 collinear starts. The list's distances and energies, per Rh, are from rougher runs with fewer k-points, on the structure relaxed from parallel spins. With the full k-points, and relaxed only where that promised a gain, the best other state lies 0.2 meV per Rh higher. In the rougher runs, an opposed order at +0.6 meV per Rh has a gap in r²SCAN that is 0.06 eV wider than parallel spins'. The list leaves out further states, from +0.8 up.", "Without a U, the gap in r²SCAN of a compound with moments on an open d shell can be several times too narrow.", "The ground state leaves out spin–orbit coupling, which is strong on Rh, and can change or remove the moments, and with them the order and any gap."]}}